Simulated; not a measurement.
{"formula": "Na3Sr2UO6", "space_group": "C2/m", "property": "orbital make-up of the electronic states", "method": {"name": "r²SCAN+U (U = 1 eV on uranium), with Löwdin's projections of the states", "program": "dft", "known_error": "We haven't tested it with a U on an f shell, and without a U another choice of orbitals often changes a share by 10 to 60% of itself, and typically moves a centre by 0.1 eV, or by 0.3 for an early metal's d and 0.7 for a metal's p."}, "notes": ["The DFT code projects the states on free atoms' orbitals, made orthogonal by Löwdin's method, and our own script averages over energy, so counts and shares are approximate.", "A shell's centre is the mean energy of the middle 80% of its filled states, over all its element's atoms, and its marks are the means around their 10% and 90% points. Its count includes its share of the bonds, so a formally empty shell has one too.", "What a shell has below the lowest energy that is counted, as in the 2s bands of N, O and F, is left out, so its count can be short.", "Energies are from the valence-band top, and states are counted down to −12 eV. A shell may have gaps between its marks, so its centre is a mean and needn't be a level. Weight in a distant band can pull a mark far out, and the centre too.", "The U lowers the filled states of the shell that it acts on and raises the empty ones, so these figures depend on its size.", "In reality the 5f states of U are much changed by spin–orbit coupling and by correlation, which are left out, so their figures are only a rough guide.", "The shares of the highest filled and the lowest empty state are means over any states that are degenerate with them. Those within 0.3 eV can differ, since a flatter band nearby can outweigh that state.", "The rest of the states lies in shells that aren't named, such as most elements' outer s, or in no orbital, as between the atoms. Most metals' empty p shells aren't projected on, so their neighbours' counts and shares take in part of that weight.", "The empty d shell of Sr is projected on for the shares, and not for the counts.", "The d shells of Sr and U are wide enough to take in part of the neighbours' states, so their weight in the filled states can be too high.", "The remaining notes are on the crystal's structure and ground state.", "The ground state's moments on uranium are the spins alone, without the orbital moments that spin–orbit coupling brings. The real moments on uranium, and their order, may be quite different, or they may vanish.", "In our tests on UO₂, CeO₂ and CeF₃, the gap in r²SCAN+U was about 1 to 3 eV too narrow (against the measured gaps in Chen and Kaltsoyannis, J. Phys. Chem. C 126, 11426, 2022; Lukens et al., Chemical Science, 2023; and Itoh et al., Journal of Luminescence, 2009).", "With spin–orbit coupling a gap in r²SCAN+U is usually too narrow, so it needn't be nearer the real one than the gap without.", "r²SCAN+U can choose the wrong magnetic order, or give one to a crystal that really has none."], "caution": "The crystal's structure or ground state is in some doubt; see the notes after the results.", "values": {"filled_shells": {"U 6d": {"electrons_per_atom": 1.7, "centre_eV": -3.68, "lower_mark_eV": -4.0, "upper_mark_eV": -3.1}, "U 5f": {"electrons_per_atom": 2.6, "centre_eV": -1.5, "lower_mark_eV": -3.0, "upper_mark_eV": 0.0}, "O 2p": {"electrons_per_atom": 5.0, "centre_eV": -2.65, "lower_mark_eV": -3.8, "upper_mark_eV": -1.7}}, "shares_within_0.3_eV_of_the_valence_band_top_percent": {"U 5f": 99, "O 2p": 1}, "shares_within_0.3_eV_of_the_conduction_band_bottom_percent": {"U 5f": 79, "O 2p": 8, "Sr 4d": 7, "the rest": 6}, "shares_of_the_highest_filled_state_percent": {"U 5f": 100}, "shares_of_the_lowest_empty_state_percent": {"U 5f": 66, "Sr 4d": 11, "O 2p": 5, "U 6d": 1, "the rest": 18}, "other_spins_edge_below_the_valence_band_top_eV": 1.41, "other_spins_edge_above_the_conduction_band_bottom_eV": 0.23, "top_and_bottom_have_opposite_spins": false}, "structure": {"cell": {"a": 6.168, "b": 10.756, "c": 5.896, "beta": 110.3}, "sites": [["Na", "2a", 0, 0, 0], ["Na", "4g", 0, 0.3455, 0], ["Sr", "4h", 0, 0.1677, 0.5], ["U", "2d", 0, 0.5, 0.5], ["O", "4i", 0.2763, 0, 0.7135], ["O", "8j", 0.2185, 0.3541, 0.7219]], "relaxed_in": "r²SCAN+U (U = 1 eV on uranium)", "starting_structure": "a calculated one from the Alexandria database"}, "ground_state": {"method": "r²SCAN+U", "program": "dft", "energy_above_hull_meV_per_atom": 0, "magnetic_order": "ferromagnetic", "kind_of_order_is_decided_in_this_method": false}, "notes_on_the_results": {"notes": ["The remaining notes are on the crystal's structure and ground state.", "The magnetic order is undecided, since the lowest states are too close to rank with confidence.", "The gap depends on the order: in r²SCAN+U and on the same k-points, another state, with opposed spins and no net moment, has a gap that is 0.11 eV wider.", "The electrons with a U may settle in several states, and this is the lowest that a search found in this cell."]}, "run_times": {"this_property": ["r²SCAN+U single point with density of states, 2 runs (12 atoms, 5×5×5 k-mesh, 1,210-point k-mesh for the density of states, spin-polarised): 72 to 81 s each on 16 vCPUs (Intel Xeon).", "Of these, the runs added for the analysis of the shells (methods run: r²SCAN+U) used 22 vCPU-minutes.", "Of these, the runs added for the analysis of the band edges (methods run: r²SCAN+U) used 19 vCPU-minutes.", "A calculation may also rest on runs that weren't added for it."]}}